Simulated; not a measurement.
{"formula": "DyBi2O4I", "space_group": "P4/mmm", "property": "doping limits", "method": {"name": "r²SCAN supercells of the charged native defects, at one k-point, corrected for their size, and set against HSE06's band edges", "program": "VASP 6.6.1, with our DFT code for the band edges and the permittivity, and pydefect 0.10.1 for the correction", "known_error": "Where two crystals' limits differed by 0.75 eV or more, the one with the lower value had reached the higher measured carrier density in 26 of 26 p-type pairs, mostly against three oxides, and 36 of 47 n-type ones, and in wide gaps the limits can be too hopeful by 0.7 eV or more."}, "notes": ["The limits are from vacancies of Dy, Bi, O and I; interstitial Dy, Bi, O and I; the antisites O on Dy, O on Bi, I on O, I on Dy, I on Bi, Dy on O, Dy on I, Bi on O, Bi on I, Bi on Dy and O on I. Net charges are in brackets, with any spin. With its electrons paired, each is taken at its usual charges, or, if it has none, at growing charges of both signs, up to one that is too great for it, and beyond 4 only as far as its ions' full charges lead. Unpaired electrons are tried where one of those states has a level for them. A listed state needn't be the defect's stable one anywhere in the gap, and at a high charge may include carriers that the host traps beside it. The supercell has 64 atoms, and its images lie 11.1 Å apart. There, at one mean-value k-point, away from Γ, VASP relaxed 130 defect structures with PBEsol, and then, with r²SCAN, each defect's best at each charge that it held. A relaxation stops, often at its first step in the second functional, once it is predicted to gain under 4 meV more in the first or 8 meV in the second, and that gain is counted. One that runs out of steps may have up to 50 meV left. The size correction (after Kumagai and Oba) uses a static permittivity of 18 to 29 by axis.", "A limit is the Fermi level at which the first of these native defects costs nothing, and says nothing of whether a dopant dissolves or is shallow. The growth may be as rich in I as the element is at 0 K, and isn't limited by the hot gas.", "The remaining notes are on the crystal's structure and ground state.", "Dy is calculated as trivalent, with its 4f electrons held in the core, so their moment and levels are left out. Its PAW file is pslibrary's, regenerated with an added f projector that was set by agreement with VASP.", "The gap in r²SCAN is typically 20 to 30% too narrow, by our tests.", "With spin–orbit coupling a gap in r²SCAN is usually too narrow, so it needn't be nearer the real one than the gap without.", "The ground state's values with spin–orbit coupling are our DFT code's without it, plus the changes that VASP finds in r²SCAN, since our DFT code can't add it with our PAW files that hold 4f electrons in the core."], "caution": "The crystal's structure or ground state is in some doubt; see the notes after the results.", "values": {"host_band_gap_eV": 2.17, "p_type_limit_above_valence_band_eV": 0.34, "n_type_limit_below_conduction_band_eV": -0.39, "growth_for_these_limits": "the best for each doping"}, "structure": {"cell": {"a": 3.907, "c": 9.677}, "sites": [["Dy", "1a", 0, 0, 0], ["Bi", "2h", 0.5, 0.5, 0.2543], ["O", "4i", 0, 0.5, 0.1414], ["I", "1b", 0, 0, 0.5]], "relaxed_in": "r²SCAN", "starting_structure": "a measured one from the Crystallography Open Database"}, "ground_state": {"method": "r²SCAN", "program": "our DFT code", "energy_above_hull_meV_per_atom": 0, "magnetic_order_without_4f_moments": "none"}, "notes_on_the_results": {"notes": ["Aligned by the mean electrostatic potential, HSE06's valence-band top lies 0.35 eV below r²SCAN's, and its conduction-band bottom 0.10 eV above r²SCAN's, whose gap is 1.72 eV with the supercell's settings. These values leave out spin–orbit coupling, which narrows the ground state's gap by 0.36 eV. The 4f electrons of Dy are held in the core, so any band edge, level or trapping that they would bring is left out. The chemical potentials are bounded by the crystal's competing phases, calculated in our DFT code with r²SCAN at 0 K, and by O₂ at 1000 K and 1 bar, with free energies from CODATA and the NIST-JANAF tables. Any lower form of its own formula is ignored.", "p-type limit: 0.34 eV, counted from the valence-band top into the gap. With the Fermi level there, the O vacancy (2+) costs nothing. This is in the growth that favours p-type doping most, with chemical potentials, counted from the elements at 0 K, of −8.42 eV for Dy, −2.00 eV for Bi, −1.10 eV for O and −0.05 eV for I, in equilibrium with O₂ gas at 1000 K and 1 bar, solid BiI₃ from the Materials Project and solid BiOI from the Materials Project.", "In that growth, with the Fermi level at the valence-band top, the formation energies, in the order in which the donors would pin it, are −0.68 eV for the O vacancy (2+), −0.44 eV for I on Bi (2+), −0.13 eV for the I vacancy (+), 0.32 eV for Bi on Dy (2+), 0.43 eV for Bi on Dy (+, spin 1/2), 2.51 eV for Bi on O (5+), 1.08 eV for I on Dy (2+), 2.78 eV for Dy on O (5+), 2.72 eV for Dy on I (4+), 3.38 eV for Bi on O (4+, spin 1/2), 3.83 eV for Bi on I (4+), 1.04 eV for I on Bi (+, spin 1/2), 3.21 eV for interstitial Bi (3+), 3.35 eV for interstitial Dy (3+), 4.58 eV for Dy on O (4+, spin 1/2), 1.23 eV for the O vacancy (+, spin 1/2), 4.32 eV for Bi on O (3+), 2.94 eV for Bi on I (2+), 3.67 eV for I on O (2+, spin 1/2), 6.33 eV for Dy on O (3+), 4.41 eV for interstitial Bi (2+, spin 1/2), 2.34 eV for interstitial I (+), 7.44 eV for Dy on I (3+, spin 1/2), 5.36 eV for interstitial Dy (2+, spin 1/2), 5.50 eV for Bi on O (2+, spin 1/2), 7.19 eV for Dy on O (2+, spin 1/2), 3.75 eV for Bi on I (+, spin 1/2), 3.84 eV for I on O (+), 8.95 eV for Dy on I (2+), 6.93 eV for Bi on O (+), 9.53 eV for Dy on O (+) and 10.76 eV for Dy on I (+, spin 1/2). Where a defect costs more at a greater charge, by these energies it never takes that charge with the Fermi level in the gap. Around the O vacancy (2+), its 2 nearest Bi (at first 2.24 Å away) move about 0.3 Å outwards, and its 2 nearest Dy (at first 2.39 Å away) move about 0.2 Å outwards.", "n-type limit: −0.39 eV, counted from the conduction-band bottom into the gap, and so inside the band. Only with the Fermi level there would interstitial O (2−) and the Bi vacancy (3−) cost nothing. This is in the growth that favours n-type doping most, with chemical potentials, counted from the elements at 0 K, of −5.96 eV for Dy, 0.00 eV for Bi, −2.55 eV for O and −0.71 eV for I, in equilibrium with elemental Bi, solid Dy₂O₃ from the Materials Project and solid BiI₃ from the Materials Project.", "In that growth, with the Fermi level at the conduction-band bottom, the formation energies, in the order in which the acceptors would pin it, are 0.78 eV for interstitial O (2−), 1.18 eV for the Bi vacancy (3−), 2.69 eV for O on Bi (5−), 1.75 eV for Bi on I (2−), 3.59 eV for I on Bi (4−), 3.19 eV for the Dy vacancy (3−), 3.82 eV for I on Bi (3−, spin 1/2), 4.86 eV for O on Bi (3−), 1.68 eV for O on I (−), 1.87 eV for Bi on I (−, spin 1/2), 3.86 eV for I on Bi (2−), 11.58 eV for Dy on I (5−, spin 1/2), 7.28 eV for Bi on O (3−), 7.48 eV for O on Dy (3−), 11.09 eV for Dy on I (4−), 10.66 eV for Dy on I (3−, spin 3/2), 7.32 eV for I on Dy (2−), 8.34 eV for O on Dy (2−, spin 1/2), 4.77 eV for I on Bi (−, spin 1/2), 9.93 eV for Dy on I (2−, spin 1), 5.89 eV for Bi on O (−), 5.96 eV for interstitial I (−), 7.14 eV for O on Bi (−), 7.39 eV for I on Dy (−, spin 1/2), 9.29 eV for Dy on O (−), 9.38 eV for O on Dy (−) and 9.83 eV for Dy on I (−, spin 1/2). Where a defect costs more at a greater charge, by these energies it never takes that charge with the Fermi level in the gap. Interstitial O (2−) has 2 Bi at 2.22 Å, 8 O at 2.52 to 2.57 Å and 4 Dy at 2.60 to 2.72 Å.", "The O vacancy (3+), interstitial Bi (5+), interstitial Bi (4+), O on Dy (+), O on Bi (+), I on Dy (4+), I on Dy (3+), I on Bi (4+), I on Bi (3+), Bi on I (3+) and O on Bi (2−) are left out, since each doesn't hold that charge here, and takes electrons from the valence band or from distant atoms. The I vacancy (−), O on Dy (5−), O on Dy (4−), I on Dy (4−), I on Dy (3−), Dy on O (3−), Dy on O (2−), Bi on O (2−), Bi on I (4−) and Bi on I (3−) are left out, since each doesn't hold that charge here, and gives electrons to the conduction band or to distant atoms. Whether a defect holds a charge was tested only in PBEsol or r²SCAN, so a state that is left out might be held with the Fermi level between r²SCAN's band edge and HSE06's. Both limits lie beyond r²SCAN's own band edges, so such a state could pin the Fermi level sooner. A hole or an electron in a wide orbital that is made of a band's own states is taken to move with that band's edge from r²SCAN to HSE06. The formation energies above include that change, which is 0.10 eV for interstitial Dy (2+, spin 1/2), 0.70 eV for Bi on I (4+) and 0.10 eV for Dy on I (3−, spin 3/2).", "The remaining notes are on the crystal's structure and ground state.", "The ground state's band edges weren't searched for again with spin–orbit coupling, so its gap with that may be too wide."]}, "run_times": {"this_property": ["Our DFT code, r²SCAN single point, 2 runs (8 atoms): 6 s (64 k-points) and 8 s (256 k-points) on 4 vCPUs (AMD EPYC).", "Our DFT code, HSE06 single point with band energies (8 atoms, 64 k-points, bands at 1 k-point): 21 s on 16 vCPUs (AMD EPYC).", "Our DFT code, r²SCAN single point with band energies (8 atoms, 128 k-points, bands at 4 k-points): 7 s on 4 vCPUs (AMD EPYC).", "Our DFT code, r²SCAN DFPT Γ-point phonons, permittivity and Born charges with their ground state (8 atoms, 100 k-points, 400-point k-mesh for the field's response in a reduced basis, 864-point k-mesh for the sum of the electric susceptibility): 1.9 min on 16 vCPUs (AMD EPYC).", "pydefect, finite-size charge corrections, 194 runs: 2 to 4 s each on 4 vCPUs, summing to 7.4 min.", "Its runs, timed or not, include those on the perfect crystal, and any on an element, but not those behind its hull of competing phases."]}}